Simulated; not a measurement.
{"formula": "Rh4Zn3In", "space_group": "R-3m", "property": "plasma frequency and Fermi velocity", "method": {"name": "r²SCAN", "program": "The DFT code and BoltzTraP2 26.3.1", "known_error": "In our tests on 28 metals, its plasma frequencies missed the measured ones by 13% in the median and were mostly too high, most of all in the magnets Fe and FeSn, at 1.7 and 2.6 times the measured."}, "notes": ["BoltzTraP2 interpolated the bands from 213 irreducible k-points. The sums over the Fermi surface are at 300 K, without spin–orbit coupling. The plasma frequency is Drude's, unscreened. All electrons are taken to have one mean free path λ, which isn't calculated. Correlations that make electrons heavier are left out."], "structure": {"cell": {"a": 4.302, "c": 21.136}, "sites": [["Rh", "6c", 0, 0, 0.1218], ["Rh", "6c", 0, 0, 0.3725], ["Zn", "3a", 0, 0, 0], ["Zn", "6c", 0, 0, 0.2515], ["In", "3b", 0, 0, 0.5]], "relaxed_in": "r²SCAN", "starting_structure": "a calculated one from the Alexandria database"}, "values": {"plasma_frequency_eV": 5.9, "rms_fermi_velocity_1e5_m_per_s": 6.96, "resistivity_times_mean_free_path_1e-16_ohm_m2": 10.5, "lowest_plasma_frequency_eV": 5.6, "highest_plasma_frequency_eV": 6.04, "resistivity_times_mean_free_path_along_best_axis_1e-16_ohm_m2": 10.1, "resistivity_times_mean_free_path_along_worst_axis_1e-16_ohm_m2": 11.4}, "ground_state": {"method": "r²SCAN", "program": "dft", "energy_above_hull_meV_per_atom": 6, "magnetic_order": "none"}, "notes_on_the_results": {"notes": ["The plasma frequency is 6.04 eV in the ab plane and 5.60 along c, with a root mean square of 5.90. On their own k-mesh, these sums have 0.39 states per eV and atom at the Fermi level.", "The resistivity times λ is 10.1 × 10⁻¹⁶ Ω m² in the ab plane and 11.4 along c, with a harmonic mean of 10.5."]}, "run_times": {"this_property": ["r²SCAN single point with band energies (8 atoms, 500 k-points, bands at 98 k-points): 13 s on 4 vCPUs (AMD EPYC).", "r²SCAN single point with band energies, 2 runs (8 atoms, 500 k-points): 12 s (bands at 213 k-points) and 12 s (bands at 320 k-points) on 16 vCPUs (AMD EPYC).", "BoltzTraP2, band interpolation and Boltzmann transport, 2 runs (8 atoms, 6 bands): 13 s (98 irreducible k-points) and 14 s (213 irreducible k-points) on 4 vCPUs (AMD EPYC).", "Together these used 9.1 vCPU-minutes."]}}